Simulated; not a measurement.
{"formula": "CaMnSi", "space_group": "P4/nmm", "property": "core-level shift in X-ray photoemission", "of": {"line": "Ca 2p", "reference": "calcium, in space group 225"}, "method": {"name": "r²SCAN without spin–orbit coupling, with a core electron taken out of one atom in a supercell of 96 atoms, and the valence electrons relaxed (ΔSCF). Our own script subtracts the reference crystal's result", "program": "VASP 6.6.1", "known_error": "Our only tests on magnets were ten lines of Fe, Co, Ni, NiO, Co₃Sn₂S₂, CuBi₂O₄ and VN (to which r²SCAN gives moments), of which divalent Cu's lay 1.5 eV below the measured one, and the others from 0.7 below to 0.4 above, while in ionic oxides without moments most lines were about 1 eV too high."}, "notes": ["Counted from the valence band's top, as the known error's measurements of such crystals are too, a shift tells as much of that top as of the atom's charge. Counted from the Fermi level, as most spectra are, the line would lie higher by up to that top's real distance from the conduction band. The top is r²SCAN's, whose error differs between kinds of state, so a small shift between two crystals with unlike tops may be the functional's.", "A positive shift is a higher binding energy than the reference's. The initial-state part is from the level's depth in the ground state, and the screening part is positive where the hole is screened less well than in the reference. Satellites, vibrations and surfaces are left out.", "The level's depth is from the crystal's own cell, and the screening part from two runs of the supercell with the same settings, with the hole and without. There the hole's atom is a species of its own, and the others may have softer PAW files.", "The reference was calculated at its measured structure.", "The remaining notes are on the crystal's structure and ground state.", "r²SCAN can choose the wrong magnetic order, or give one to a crystal that really has none."], "caution": "Some of these results are doubtful; see the notes after them.", "structure": {"origin_choice": 2, "cell": {"a": 4.197, "c": 7.06}, "sites": [["Ca", "2c", 0.25, 0.25, 0.3326], ["Mn", "2a", 0.75, 0.25, 0], ["Si", "2c", 0.25, 0.25, 0.7908]], "relaxed_in": "r²SCAN", "starting_structure": "a measured one from the Crystallography Open Database"}, "values": {"binding_energy_from_the_valence_band_top_eV": 345.67, "binding_energy_shift_eV": -0.53, "initial_state_part_eV": -1.03, "screening_part_eV": 0.5, "counted_from": "the valence band's top", "reference_counted_from": "the Fermi level"}, "ground_state": {"method": "r²SCAN", "program": "our DFT code", "energy_above_hull_meV_per_atom": 0, "magnetic_order": "antiferromagnetic"}, "notes_on_the_results": {"notes": ["The spins were started in the crystal's antiferromagnetic order. The reference, calcium, is calculated with no moments allowed, so any shift includes what the moments themselves do.", "The permittivity couldn't be calculated, so the supercell is left charged, with no correction for that. The energies may be too low by 0.1 to 0.3 eV.", "The remaining notes are on the crystal's structure and ground state.", "Calculated moments can open a gap as narrow as this crystal's in one that is really a metal, as r²SCAN's do in TaSe₂, though a real gap may also be wider."]}, "run_times": {"this_property": ["Our DFT code, PBEsol+U DFPT permittivity and Born charges with their ground state (12 atoms, 144 k-points, 1,296-point k-mesh for the density and further k-points of its own for the field's response, spin-polarised): 4.8 min on 32 vCPUs (Intel Xeon).", "Its runs, timed or not, include those on its reference."]}}